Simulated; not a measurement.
{"step": "RuCl2(CO)3* → RuCl2(CO)2* + CO*", "covered_by": "Si*, 14 in the cell, or 14.4 a nm²", "face": "CsCl-type RuSi(110)", "about": "Part of a network of reactions for the thermal atomic layer deposition of RuSi on itself. The slab was cut from the crystal at rev-vdW-DF2's lattice (a = 2.931 Å), and is 6.3 Å thick, with its lowest 50% of atoms held and Ru and Si outermost. In rev-vdW-DF2 it had the lowest surface energy of 8 endings of 5 low-index faces that aren't polar, each in its smallest cell, at chemical potentials midway between those of the film's equilibria with its two neighbouring solids. In rev-vdW-DF2's tests of this slab with Cl, CO and an adatom, a finer k-mesh than the energies' moved an energy of adsorption by up to 0.03 eV (1.5%), a wider cell (where the site was the same) by 0.02 eV (1.1%), and more held layers by 0.04 eV (2.2%), where the percentages are of those energies' mean size. The film is taken to be this form of the crystal, though it may grow in another, or be amorphous.", "method": "Plane-wave PAW DFT in our DFT code. rev-vdW-DF2 made the structures and vibrations, from starts that learned potentials proposed, and r²SCAN+rVV10, optB88-vdW and RPBE are single points on those structures. optB88-vdW is close kin to rev-vdW-DF2, so their agreement shows little. RPBE has no dispersion, so it binds large fragments too weakly, to the slab and to each other. A star marks what is adsorbed. Energies are electronic, with no zero-point energy unless they say so. PET-MAD ran with D3 dispersion. The slab is Ru32Si32, with its lowest 32 atoms held, in a cell of 0.97 nm² by 27.5 Å, with a dipole correction. Its k-mesh is 2×2 shifted for structures and 3×3 for energies, which are extrapolated from a Gaussian smearing of 0.2 eV. Each energy had a search for lower electronic states. rev-vdW-DF2's also tested for a magnet, and the other methods have spin only where it found one. In a bond or a structure the slab's atoms are marked (s) and the layer's (l), and z is from the slab's highest atom under the layer alone. Atoms count as bonded within 1.22 times the sum of their covalent radii plus 0.1 Å, and hollows of different stacking aren't told apart. Wavenumbers are with the slab held still, so by the reduced mass the stretch of a bond to one of its atoms is too low, by up to about half where that atom is much the lighter. The layer is held still too, so the stretch of a heavy atom's bond to one of its light atoms can be several times too low. The layer serves as the surface. Its atoms stay near their places in the lowest arrangement found in which all touch the slab, and none of the slab's moves by over about 1.8 Å. Each energy is taken against that layer alone. Whatever the equation names is added to the whole layer. Whether such a layer would form, or last at a process's temperature, isn't tested here. Each reactant and product is at its lowest found, in a cell of its own with the whole layer.", "the_layer_alone_in_rev-vdW-DF2": {"copies_by_their_bonds": {"Si to 1 Ru and 1 Si": 10, "Si to 2 Ru and 1 Si": 4}, "contacts_of_bonding_length_between_copies": {"Si–Si": 22}}, "search": "The learned potential PET-MAD began 18 scans and 40 guesses with the bonds half made, and refined the lowest. DFT tried 3 of its lowest paths, and a lower one may exist. Moves between sites are taken to be faster than the step.", "known_errors": ["Against 15 barriers of small molecules on Ru, Rh, Ir and NiAl, derived from measurements (three are those of functionals that match molecular beams, one of them RPBE), the mean absolute error was 0.41 eV (46% of the mean size) in rev-vdW-DF2, 0.50 (55%) in r²SCAN+rVV10, 0.35 (39%) in optB88-vdW and 0.16 (18%) in RPBE. On average rev-vdW-DF2 put the 7 from the gas 0.56 eV (77%) too low, the 5 splittings on the surface 0.29 eV (31%) too low and the 3 recombinations 0.28 eV (22%) too high. In rev-vdW-DF2, 29 differences between them of over 0.2 eV (0.87 on average) were 58% off, and 86% had the right sign. So rev-vdW-DF2 missed our pass mark (0.2 eV and 25%, with differences under 50% off and 85% right in sign). RPBE met it. Trends between faces are barely tested. No measured case had a halogen, a precursor or a large ligand, or was on Mo or a silicide.", "In all 26 whole reactions that were checked against tabulated enthalpies (of metal halides, carbonyls and RuO₄), all four methods put the way from the gaseous precursor to the film too far uphill, by a mean 1.6 to 1.9 eV a molecule (47% to 57% of the mean size). Their spread doesn't show this error, and how it's shared among the steps is unknown.", "That check is of clean faces. Among spectators only two values were checked, water's binding among O on Ru and CO's barrier to burning among O on Rh (with 0.44 of a layer, against the measured 0.5), and the mean absolute error was 0.18 eV (20% of the mean size) in rev-vdW-DF2, 0.33 (37%) in r²SCAN+rVV10, 0.18 (21%) in optB88-vdW and 0.27 (30%) in RPBE. These are too few for a pass.", "A lower arrangement may exist. A fragment that is no step's reactant has seldom had such a start.", "Of 161 random states and tops on covered faces, a search twice as long from another seed found one lower by over 0.1 eV for 29 (18%), by 1.12 eV at most, and only a higher one for 25. It found one for 1 of the 2 that had none.", "In 14 random cases with no spin in the narrower cells, VASP's r²SCAN+rVV10 gave the saddles' heights over their two ends within 0.008 eV of this program's on average (1.0% of their mean size), and 0.04 eV at worst."], "outcome": "On the lowest proposed path DFT couldn't converge this step's saddle, so the barrier is only an estimate, which may be too high or too low. The top is no stationary point: DFT relaxed it with its reacting coordinates held where PET-MAD's path was highest, and with springs on any other bond within the adsorbate that was about to part. ", "top_above_the_reactants_eV": {"clean": {"rev-vdW-DF2": 0.51, "r²SCAN+rVV10": 0.48, "optB88-vdW": 0.44, "RPBE": 0.35}}, "top_above_the_free_molecule_eV": {"clean": {"rev-vdW-DF2": -2.65, "r²SCAN+rVV10": -2.89, "optB88-vdW": -2.65, "RPBE": -0.83}}, "in_rev-vdW-DF2": {"apart": {"RuCl2(CO)3*": "Ru to 1 Si; Cl to 1 Si", "CO*": "C to 2 Si"}, "at_the_top": {"bonds_to_the_slab_Å": {"Ru1–Si(l)": [2.44, 2.47], "C4–Si(l)": [1.99], "Cl8–Si(l)": [2.21]}, "own_bonds_Å": {"Ru1–C2": 1.83, "C2–O3": 1.16, "C4–O5": 1.16, "Ru1–C6": 1.94, "C6–O7": 1.15, "Ru1–Cl8": 2.53, "Ru1–Cl9": 2.47}, "bader_charge_e": -1.48, "bader_charges_e": {"Ru1": 0.45, "C2": 0.93, "O3": -1.12, "C4": 0.66, "O5": -1.06, "C6": 0.94, "O7": -1.09, "Cl8": -0.65, "Cl9": -0.53}, "work_function_eV": {"the_layer_alone": 4.31, "with_it": 5.33}, "wavenumbers_cm-1": "35 45 54 60 77 87 102 106 108 128 139 159 211 245 260 269 319 342 401 430 444 512 552 570 1922 1956 2023"}}, "doubts": ["Some of these results are doubtful; see the notes after them."], "notes_on_the_results": {"doubts": ["RuCl2(CO)3* moves an atom of the slab or the layer by 0.93 Å, so it doesn't simply lie on the face as that was cut.", "In rev-vdW-DF2 1 of 5 starts of CO* didn't stay as they were. The lowest of those moved an atom of the surface by 1.6 Å, 0.15 eV above the given state."]}, "run_times": ["a search for a fragment's layers with the learned potential PET-MAD (84 atoms): 1,604 s on 16 vCPUs (AMD EPYC).", "anneals by molecular dynamics, and relaxations with a learned potential, and not DFT (78 atoms): 102 s on one shared H100.", "relaxations with a learned potential, and not DFT (78 atoms): 2 s on one shared H100.", "rev-vdW-DF2 relaxation of a slab in our DFT code, 5 runs (78 atoms): 53 to 130 s each on 16 vCPUs (AMD EPYC, Intel Xeon).", "rev-vdW-DF2 single point on a slab in our DFT code, with a search for lower electronic states, 4 runs (78 to 87 atoms): 35 to 256 s each on 16 vCPUs (AMD EPYC, Intel Xeon).", "a search for a fragment's poses with the learned potential PET-MAD (87 atoms): 1,367 s on 16 vCPUs (AMD EPYC).", "a search for a step's saddles with the learned potential PET-MAD (87 atoms): 1,390 s on 16 vCPUs (Intel Xeon).", "rev-vdW-DF2 search for a saddle and its ends in our DFT code, with the learned potential PET-MAD choosing the steps (87 atoms): 2,967 s on 16 vCPUs (AMD EPYC).", "r²SCAN+rVV10 single point on a slab in our DFT code, with a search for lower electronic states, 2 runs (78 to 87 atoms): 134 to 191 s each on 16 vCPUs (Intel Xeon).", "optB88-vdW single point on a slab in our DFT code, with a search for lower electronic states, 2 runs (78 to 87 atoms): 30 to 39 s each on 16 vCPUs (AMD EPYC).", "RPBE single point on a slab in our DFT code, with a search for lower electronic states, 2 runs (78 to 87 atoms): 29 to 89 s each on 16 vCPUs (AMD EPYC, Intel Xeon).", "rev-vdW-DF2 force constants of an adsorbate by finite differences in our DFT code, 2 runs (87 atoms): 1,039 to 1,134 s each on 16 vCPUs (Intel Xeon)."]}